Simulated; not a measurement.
{"formula": "RhIn0.733Ga0.267", "space_group": "Pm-3m", "property": "random alloy", "of": {"alloy": "RhIn1-xGax", "x": 0.267}, "method": {"name": "r²SCAN on a special quasirandom cell of 60 atoms, at 0 K and without the entropy of mixing", "program": "The DFT code, and icet 4.0 for the arrangement", "known_error": "We have no test on such alloys, and in our tests on eight alloys of two metals, the mixing energy missed the measured or fitted one by 17 meV per atom on average, and by 48 in Cu–Au."}, "notes": ["Neither end member was found to have moments, and the cell was calculated without spin.", "The distances are means over each shared site's 8 nearest atoms.", "The formation energy is relative to fcc Rh, tetragonal In and α-Ga.", "Our list of phases has no other structure of this formula, so none was compared."], "values": {"mixing_energy_meV_per_atom": 26.8, "interaction_parameter_eV_per_shared_site": 0.274, "formation_energy_eV_per_atom": -0.545, "density_g_per_cm3": 10.87, "volume_Å3_per_atom": 15.71, "volume_above_vegards_law_percent": 0.7, "mean_nearest_neighbour_distances_Å": {"Rh–In": 2.76, "Rh–Ga": 2.67}}, "structure": {"cell": {"a": 3.158}, "sites": [["Rh", "1a", 0, 0, 0], [{"In": 0.733, "Ga": 0.267}, "1b", 0.5, 0.5, 0.5]], "relaxed_in": "r²SCAN", "starting_structure": "one between the relaxed RhIn and RhGa, both begun in the structure of RhIn, which is a measured one from the Crystallography Open Database"}, "ground_state": {"method": "r²SCAN", "program": "dft", "energy_above_hull_meV_per_atom": 29}, "notes_on_the_results": {"notes": ["The mixing energy takes the end members on their usual meshes, and would be 27.0 meV per atom with them on the cell's own k-points. In our tests on small cells of metals, the k-points left errors of up to 4 meV per atom in the mixing energy.", "The structure is the supercell's average, in RhIn's symmetry, and the atoms lie up to 0.23 Å from its sites. A learned potential took the relaxation's first steps, and DFT finished it."]}, "run_times": {"this_property": ["r²SCAN single point, 10 runs (2 atoms): from 2 s (256 k-points, spin-polarised) to 30 s (3,000 k-points) on 4 vCPUs, summing to 86 s.", "r²SCAN single point (60 atoms, 100 k-points): 13 min on 16 vCPUs (AMD EPYC).", "r²SCAN relaxation, 5 runs (2 atoms): from 6 s (8,788 k-points, 3 steps) to 33 s (2,916 k-points, spin-polarised, 4 steps) on 4 vCPUs, summing to 83 s.", "r²SCAN relaxation (60 atoms, 48 k-points, 5 steps): 23 min on 16 vCPUs (AMD EPYC).", "r²SCAN single point with band energies, 2 runs (2 atoms): 2 s (1,458 k-points, bands at 288 k-points) and 3 s (1,372 k-points, bands at 231 k-points) on 4 vCPUs (AMD EPYC).", "The learned potential PET-MAD, first guess at the structure, which DFT may not use (2 atoms): 9 s on 4 vCPUs (AMD EPYC).", "The learned potential PET-MAD, relaxations of the shaken end members, with the choice of their supercell (60 atoms): 34 s on 4 vCPUs (AMD EPYC).", "icet and the learned potential PET-MAD, search for a special quasirandom structure, and its relaxation to start DFT from (60 atoms): 26 s on 4 vCPUs (Intel Xeon).", "r²SCAN relaxation, unconverged (60 atoms, 48 k-points, 6 steps): 24 min on 16 vCPUs (AMD EPYC).", "Together these used 16 vCPU-hours.", "Its runs, timed or not, include those on its pure end members."]}}